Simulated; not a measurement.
{"formula": "SrIrAs2", "space_group": "Cmcm", "property": "plasma frequency and Fermi velocity", "method": {"name": "r²SCAN", "program": "The DFT code and BoltzTraP2 26.3.1", "known_error": "In our tests on 28 metals, its plasma frequencies missed the measured ones by 13% in the median and were mostly too high, most of all in the magnets Fe and FeSn, at 1.7 and 2.6 times the measured."}, "notes": ["BoltzTraP2 interpolated the bands from 1398 irreducible k-points. The sums over the Fermi surface are at 300 K, without spin–orbit coupling. The plasma frequency is Drude's, unscreened. All electrons are taken to have one mean free path λ, which isn't calculated. Correlations that make electrons heavier are left out."], "structure": {"cell": {"a": 4.457, "b": 16.787, "c": 4.58}, "sites": [["Sr", "4c", 0, 0.1057, 0.25], ["Ir", "4c", 0, 0.313, 0.25], ["As", "4c", 0, 0.4578, 0.25], ["As", "4c", 0, 0.7467, 0.25]], "relaxed_in": "r²SCAN", "starting_structure": "a calculated one from the Alexandria database"}, "values": {"plasma_frequency_eV": 4.09, "rms_fermi_velocity_1e5_m_per_s": 5.87, "resistivity_times_mean_free_path_1e-16_ohm_m2": 18.8, "lowest_plasma_frequency_eV": 2.51, "highest_plasma_frequency_eV": 4.92, "resistivity_times_mean_free_path_along_best_axis_1e-16_ohm_m2": 13.4, "resistivity_times_mean_free_path_along_worst_axis_1e-16_ohm_m2": 46.6}, "ground_state": {"method": "r²SCAN", "program": "dft", "energy_above_hull_meV_per_atom": 52, "magnetic_order": "none"}, "notes_on_the_results": {"notes": ["The plasma frequency is 4.92 eV along a, 4.43 along c and 2.51 along b, with a root mean square of 4.09. On their own k-mesh, these sums have 0.40 states per eV and atom at the Fermi level.", "The resistivity times λ is 13.4 × 10⁻¹⁶ Ω m² along a, 15.7 along c and 46.6 along b, with a harmonic mean of 18.8."]}, "run_times": {"this_property": ["r²SCAN single point with band energies (8 atoms, 280 k-points, bands at 96 k-points): 28 s on 4 vCPUs (AMD EPYC).", "r²SCAN single point with band energies, 6 runs (8 atoms, 280 k-points): from 8 s (bands at 204 k-points) to 31 s (bands at 1,398 k-points) on 16 vCPUs (AMD EPYC), summing to 1.9 min.", "BoltzTraP2, band interpolation and Boltzmann transport, 4 runs (8 atoms, 5 bands): from 5 s (96 irreducible k-points) to 16 s (1,398 irreducible k-points) on 4 vCPUs (AMD EPYC), summing to 33 s.", "Together these used 34 vCPU-minutes."]}}